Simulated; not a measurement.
{"formula": "CrTi3Te8", "space_group": "R-3m", "property": "magnetic moments under pressure", "method": {"name": "r²SCAN+rVV10, from cells of slightly less and more volume with the shape and atoms relaxed, at 0 K", "program": "dft", "known_error": "In our tests of r²SCAN on three strongly magnetic metals, the net moment's fall with pressure was within 12% of the measured one in two of them, but three times too small in YFe₂, and in 29 crystals whose d ln m/d ln V was 1 or more, another meta-GGA found no magnetic order in half, and typically differed by a factor of two in the rest."}, "notes": ["Its molecules, chains or layers are only weakly bound to one another, so the modulus, and any slope per GPa, is rough.", "The values leave out spin–orbit coupling.", "The remaining notes are on the crystal's structure and ground state.", "r²SCAN+rVV10 can give a metal moments that are too large, or that the real one lacks, and can choose the wrong order."], "values": {"log_moment_slope_with_log_volume": 0.19, "hydrostatic_bulk_modulus_GPa": 25.4}, "structure": {"cell": {"a": 7.513, "c": 20.558}, "sites": [["Cr", "3a", 0, 0, 0], ["Ti", "9e", 0.5, 0, 0], ["Te", "6c", 0, 0, 0.25], ["Te", "18h", 0.1649, 0.8351, 0.0824]], "relaxed_in": "r²SCAN+rVV10", "starting_structure": "a calculated one from the Alexandria database"}, "ground_state": {"method": "r²SCAN+rVV10", "program": "dft", "energy_above_hull_meV_per_atom": 13, "magnetic_order": "antiferromagnetic"}, "notes_on_the_results": {"notes": ["With 2% less and more volume (steps of 0.02 in ln V), and the shape and atoms relaxed, in the same magnetic order, the pressure changes by +0.57 and −0.44 GPa, which is a bulk modulus of 25.4 GPa. Each 1% of volume changes a by 0.11% and c by 0.79%.", "The integral of the spin density's size, which is 0.34 μB per atom, changes by −0.38% when squeezed and by +0.36% when stretched, so d ln m/d ln V is 0.19."]}, "run_times": {"this_property": ["r²SCAN+rVV10 relaxation in a fixed cell, 9 runs (24 atoms, 144 k-points, spin-polarised): from 66 s (2 steps) to 4.1 min (4 steps) on 16 vCPUs, summing to 20 min."]}}